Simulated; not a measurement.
{"formula": "Fe2Rh4ZnAl", "space_group": "P4/mmm", "property": "magnetic ground state among collinear orders", "method": {"name": "r²SCAN", "program": "dft", "known_error": "On metals of V to Ni other than oxides and halides in our tests, it told rightly whether a magnet has a net moment or is an antiferromagnet in 82 of 96, made strong magnets' net moments 14% too large on average, and gave moments to 13 of 22 that have no magnetic order. Its competing phases and elements may have used one too. Put on one zero, their energies agreed within 0.13 meV per atom in nine of ten, but about one magnetic run in fifty ended in another state."}, "notes": ["The moments are spins alone, and a site's is that within a sphere whose radius is about 0.4 of its atom's shortest bond.", "A label such as Fe1 counts that element's sites, in the structure's order.", "The polarisation is averaged over about 0.1 eV.", "Moments that are too large can reverse the polarisation's sign, as they do in iron.", "In our tests r²SCAN made most magnetic metals' net moments too large, a few by over half. A weak moment can be several times too large, and even a large one may not be real."], "caution": "Some of these results are doubtful; see the notes after them.", "values": {"magnetic_order": "ferromagnetic", "kind_of_order_is_decided_in_this_method": true, "net_moment_μB_per_formula_unit": 9.03, "magnetisation_T": 0.99, "site_moments_μB": {"Fe1": 3.41, "Fe2": 3.44, "Rh": 0.64, "Al": -0.04}, "spin_polarisation_at_fermi_level_percent": 51, "list_of_orders": [{"order": "parallel spins", "energy_meV_per_magnetic_atom": 0}, {"order": "spins opposed in none of the Fe1–Fe1 pairs at 4.22 Å, none of the Fe2–Fe2 pairs at 4.22 Å and half of the Fe1–Fe2 pairs at 4.22 Å", "energy_meV_per_magnetic_atom": 197}, {"order": "spins opposed in half of the Fe1–Fe1 pairs at 4.22 Å, half of the Fe2–Fe2 pairs at 4.22 Å and 1/4 of the Fe1–Fe2 pairs at 4.22 Å", "energy_meV_per_magnetic_atom": 198}, {"order": "spins opposed in all of the Fe1–Fe1 pairs at 4.22 Å, none of the Fe2–Fe2 pairs at 4.22 Å and half of the Fe1–Fe2 pairs at 4.22 Å", "energy_meV_per_magnetic_atom": 233}]}, "structure": {"cell": {"a": 4.216, "c": 5.969}, "sites": [["Fe", "1a", 0, 0, 0], ["Fe", "1d", 0.5, 0.5, 0.5], ["Rh", "4i", 0, 0.5, 0.2474], ["Zn", "1b", 0, 0, 0.5], ["Al", "1c", 0.5, 0.5, 0]], "relaxed_in": "r²SCAN", "starting_structure": "a calculated one from the Open Quantum Materials Database"}, "ground_state": {"method": "r²SCAN", "program": "dft", "energy_above_hull_meV_per_atom": 0}, "notes_on_the_results": {"notes": ["By their coarse meshes of k-points, the list's energies can be several meV off.", "This is the lowest state found from 12 collinear starts. The list's distances and energies, per Fe, are from rougher runs with fewer k-points, on the structure relaxed from parallel spins. With the two compared states relaxed and with the full k-points, the best other state of short period (spins opposed in all of the Fe1–Fe1 pairs at 4.22 Å, all of Fe2–Fe2 at 4.22 Å and half of Fe1–Fe2 at 4.22 Å) lies 259 meV per Fe higher. An order that turns over less often, as with two layers up and two down, or unevenly, as with one spin in four, lies closer to parallel spins, at +197 meV per Fe in the rougher runs, but isn't counted as the best other state. At least one more order whose period is longer than the shortest in its direction lies closer too, and isn't counted either. The list leaves out further states, from +226 up.", "It isn't a half-metal: the minority spin has a gap of 0.26 eV, but the Fermi level lies 0.19 eV below it."]}}